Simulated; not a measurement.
{"formula": "Ag2CuAuF6", "space_group": "P-1", "property": "band gap and magnetic moments under pressure", "method": {"name": "r²SCAN, from cells of slightly less and more volume with the shape and atoms relaxed, at 0 K", "program": "dft", "known_error": "In our tests of r²SCAN on nine mostly stiff crystals without moments, the gap's dE/d ln V was on average 1.0 eV from the measured one and its dE/dP 7 meV per GPa, though a soft crystal's error per GPa can be many times that, and those tests say nothing of a magnet's slopes."}, "notes": ["The slopes leave out spin–orbit coupling, which can change them.", "The remaining notes are on the crystal's structure and ground state.", "r²SCAN can choose the wrong magnetic order, or give one to a crystal that really has none."], "caution": "The crystal's structure or ground state is in some doubt; see the notes after the results.", "values": {"gap_slope_with_pressure_meV_per_GPa": -38.0, "gap_slope_with_log_volume_eV": 1.94, "least_direct_gap_slope_with_log_volume_eV": 1.53, "log_moment_slope_with_log_volume": 0.03, "hydrostatic_bulk_modulus_GPa": 51.0}, "structure": {"cell": {"a": 5.114, "b": 5.665, "c": 5.63, "alpha": 116.84, "beta": 89.62, "gamma": 108.71}, "sites": [["Ag", "2i", 0.3011, 0.4908, 0.7092], ["Cu", "1a", 0, 0, 0], ["Au", "1f", 0.5, 0, 0.5], ["F", "2i", 0.1156, 0.8016, 0.5841], ["F", "2i", 0.2548, 0.3573, 0.0796], ["F", "2i", 0.2859, 0.9154, 0.1352]], "relaxed_in": "r²SCAN", "starting_structure": "a calculated one from the Alexandria database"}, "ground_state": {"method": "r²SCAN", "program": "dft", "energy_above_hull_meV_per_atom": 68, "band_gap_eV": 0.85, "band_gap_with_spin_orbit_eV": 0.85, "magnetic_order": "antiferromagnetic"}, "notes_on_the_results": {"notes": ["With 2% less and more volume (steps of 0.02 in ln V), and the shape and atoms relaxed, in the same magnetic order, the pressure changes by +1.11 and −0.93 GPa, which is a bulk modulus of 51.0 GPa. Each 1% of volume changes a by 0.11%, b by 0.58% and c by 0.28%, and the angles too.", "The r²SCAN gap changes by −38 meV when squeezed and by +40 meV when stretched, so dE/d ln V is 1.94 eV and dE/dP is −38.0 meV per GPa.", "The least direct gap changes by −30 meV when squeezed and by +31 meV when stretched, so its dE/d ln V is 1.53 eV and its dE/dP is −30.0 meV per GPa.", "The integral of the spin density's size, which is 0.19 μB per atom, changes by −0.10% when squeezed and by +0.02% when stretched, so d ln m/d ln V is 0.03.", "The remaining notes are on the crystal's structure and ground state.", "Without a U, the gap in r²SCAN of a compound with moments on an open d shell can be several times too narrow."]}, "run_times": {"this_property": ["r²SCAN relaxation in a fixed cell, 11 runs (20 atoms, 144 k-points, spin-polarised): from 30 s (2 steps) to 73 s (5 steps) on 16 vCPUs, summing to 8.6 min.", "r²SCAN single point with band energies, 3 runs (20 atoms, 144 k-points, bands at 96 k-points, spin-polarised): 21 to 50 s each on 16 vCPUs, summing to 1.8 min.", "Together these used 2.8 vCPU-hours."]}}